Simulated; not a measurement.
{"what": "The passage of one Zr atom through monolayer GaSe with no defect.", "series": ["Metals through monolayer GaSe with no defect (the metal changes)", "Zr through openings in monolayer GaSe (the opening changes)", "Zr through sheets with no defect (the sheet changes)"], "method": "Plane-wave PAW DFT in our DFT code, with a smooth cutoff about 450 eV, Gaussian smearing of 0.01 eV, a dipole correction and a search for lower electronic states at each minimum and top. Structures, and every value that names no other method, are from r²SCAN+rVV10 on Γ alone, at its own lattice constant. The values of HSE06+rVV10, rev-vdW-DF2, RPBE are single points at those structures, and not their own minima or saddles. HSE06's rVV10 has our DFT code's own fitted damping. RPBE has no dispersion. Each value under energies includes the change that r²SCAN+rVV10 gave on a Γ-centred 3×3 k-mesh. The periodic cell is neutral, with one guest, and the sheet free-standing, with no substrate, metal film or field. Energies are static, with no zero-point or thermal terms, and with collinear spin and no spin–orbit coupling.", "search": "The learned potential PET-MAD-S 1.6 proposed the structures: it dropped the atom on up to ten spots of each face (or of one, where they're alike) and put it at 16 random places in the sheet, all within 2.8 Å of the cell's middle, and relaxed 3 ways through, of which 1 had its minima relaxed in DFT. The minima and tops given here were then relaxed in r²SCAN+rVV10, with every atom free and the cell fixed, the tops by a climbing elastic band. The atom was also dropped on any of the usual sites that those lacked in r²SCAN+rVV10 itself. The path is the lowest over all those hops, which may be joined through copies by symmetry. Hops that looked far lower than the highest weren't climbed. No path was tried on which the atom stays behind in place of one of the sheet's, so a lower route may exist.", "lab_check": "The barriers are unchecked, as we found no measured one for a metal's passage through a known opening. Against related measurements, mostly on supported sheets or bulk crystals, r²SCAN+rVV10 missed two of our marks. Taking a top under the free atom's energy plus 0.3 eV as passable, it gave 4 of 5 reported outcomes (3 of them inferred with DFT's help), but not the only one that was blocked, Au at bilayer silica. For K on graphene it gave a binding 46% (0.46 eV) stronger, and a height just over 7% lower, than those on graphite, against marks of 25% and 7%. It met our marks on 6 bond lengths in graphene's holes (1.2% off on average; 4 are EXAFS fits of N-doped carbon powders) and on adatoms' sites and magnetism (5 of 6 right, but not Co's site).", "known_errors": "The search can miss a lower path or minimum. A second one, with other random starts and twice the effort, moved 5 of 58 random cases' barriers by over 0.1 eV: one down by 0.4 eV (53%), and four up by 8 to 14%. Another learned potential led DFT to a barrier over 0.1 eV lower in 2 of 27 (by 4 to 5%), and to such a deeper minimum in 1 of 28 (by 7% of its binding). Cells about twice as large moved 10 barriers by 0.05 eV on average (1.5% of their mean, but 45% of the smallest), and their binding energies by up to 7%, though the cases that depend most on the k-mesh weren't among them. In 4 cases VASP, on the same structures, differed by up to 0.02 eV in the barrier (at most 8%) and up to 0.13 eV in the binding energy (29% of that one).", "definitions": "A minimum counts if the guest has pulled none of the sheet's atoms from its place, or else only where no other was found. A landing is the lowest such one that an atom dropped from that side relaxed into, which can lie within the sheet, or at which the proposed paths stopped at over 2.9 Å from the middle on that side, if the way from there has the same top. A barrier is the path's top over that landing, so it leaves out the energy to get away again afterwards. The binding energy is the free atom's and the empty sheet's, less that of the deepest minimum that counts, which needn't lie on the path. A height is over the sheet's middle plane, as that lies about the atom. The solid metal is hcp Zr. An atom is out of its place if it has lost over half of its bonds or, except at a landing, if the guest has taken its site. Such exchanges weren't searched for, and can lie much deeper.", "doubts": ["Some of these results are doubtful; see the notes after them."], "empty_sheet": {"cell": "Ga32Se32", "unstrained_lattice_constant_A": 3.751, "faces_are_alike": true, "widest_straight_channel_radius_to_the_nuclei_A": 2.17, "cell_moment_muB": {"r²SCAN+rVV10": 0.0, "HSE06+rVV10": 0.0, "rev-vdW-DF2": 0.0, "RPBE": 0.0}, "highest_filled_and_lowest_empty_level_from_the_upper_vacuum_eV": {"r²SCAN+rVV10": [-6.15, -3.47], "HSE06+rVV10": [-6.45, -3.37]}}, "free_atom_moment_muB": {"r²SCAN+rVV10": 4.0, "HSE06+rVV10": 4.0, "rev-vdW-DF2": 2.0, "RPBE": 2.0}, "energies": {"barrier_from_above_eV": {"r²SCAN+rVV10": 2.18, "HSE06+rVV10": 2.02, "rev-vdW-DF2": 2.23, "RPBE": 2.66}, "binding_energy_eV": {"r²SCAN+rVV10": 4.67, "HSE06+rVV10": 4.78, "rev-vdW-DF2": 5.22, "RPBE": 4.75}, "top_over_the_free_atom_eV": {"r²SCAN+rVV10": -2.49, "HSE06+rVV10": -2.77, "rev-vdW-DF2": -3.0, "RPBE": -2.09}, "deepest_minimum_over_the_solid_metal_eV": {"r²SCAN+rVV10": 1.29}, "top_over_the_solid_metal_eV": {"r²SCAN+rVV10": 3.47}}, "agreement": {"barrier_from_above": "The 4 functionals span 0.64 eV (29% of r²SCAN+rVV10's value), and agree on the sign.", "binding_energy": "The 4 functionals span 0.55 eV (12% of r²SCAN+rVV10's value), and agree on the sign.", "top_over_the_free_atom": "The 4 functionals span 0.91 eV (37% of r²SCAN+rVV10's value), and agree on the sign."}, "rates": {"about": "log₁₀ of the passages a second of an atom at the upper landing, by Arrhenius's law with an assumed, and not calculated, attempt frequency of 10¹³ per second. It leaves out getting away on the far side, and the atom's leaving by easier ways.", "at_100_C": {"r²SCAN+rVV10": -16.4, "HSE06+rVV10": -14.3, "rev-vdW-DF2": -17.1, "RPBE": -22.9, "spread_in_decades": 8.6}, "at_400_C": {"r²SCAN+rVV10": -3.3, "HSE06+rVV10": -2.1, "rev-vdW-DF2": -3.7, "RPBE": -6.9, "spread_in_decades": 4.8}}, "landing_from_above": {"height_A": 2.45, "nearest_neighbours_A": {"Se": [2.5, 2.65, 2.73], "Ga": [2.65, 2.97, 3.12]}, "guest_hirshfeld_moment_muB": 0.0, "guest_bader_charge_e": 1.75, "sheet_bonds_opened": ["Ga–Se from 2.46 to 4.16 Å", "Ga–Se from 2.46 to 4.10 Å", "Ga–Ga from 2.43 to 4.20 Å", "Ga–Se from 2.46 to 3.93 Å", "Ga–Se from 2.46 to 4.93 Å"], "sheet_bonds_made": ["Ga–Ga from 3.75 to 2.58 Å", "Ga–Ga from 3.75 to 2.47 Å", "Ga–Ga from 4.47 to 2.39 Å"], "largest_move_of_a_sheet_atom_A": 2.6, "cell_moment_muB": {"r²SCAN+rVV10": 0.0, "HSE06+rVV10": 0.0, "rev-vdW-DF2": 0.0, "RPBE": 0.0}, "highest_filled_and_lowest_empty_level_from_the_upper_vacuum_eV": {"r²SCAN+rVV10": [-5.78, -4.19], "HSE06+rVV10": [-6.02, -4.03]}}, "top_of_the_path": {"height_A": 0.34, "nearest_neighbours_A": {"Se": [2.51, 2.69], "Ga": [2.62, 2.73, 2.81, 2.94, 3.12]}, "guest_hirshfeld_moment_muB": 0.0, "guest_bader_charge_e": 1.36, "sheet_bonds_opened": ["Ga–Se from 2.46 to 3.33 Å", "Ga–Se from 2.46 to 4.00 Å"], "largest_move_of_a_sheet_atom_A": 1.0, "cell_moment_muB": {"r²SCAN+rVV10": 0.0, "HSE06+rVV10": 0.0, "rev-vdW-DF2": 0.0, "RPBE": 0.0}, "highest_filled_and_lowest_empty_level_from_the_upper_vacuum_eV": {"r²SCAN+rVV10": [-4.92, -4.03], "HSE06+rVV10": [-5.14, -3.93]}, "energy_of_bending_the_sheet_alone_eV": 4.08}, "path": {"about": "From above to below, in r²SCAN+rVV10, without the finer mesh. Energies count from the landing from above, and the images' include the smearing's entropy.", "steps": [{"minimum_eV": 0.0, "height_A": 2.45, "nearest_neighbours_A": {"Se": [2.5, 2.65, 2.73], "Ga": [2.65, 2.97, 3.12]}}, {"hop": "climbed", "top_eV": 1.31, "images_height_A": [2.46, 2.75, 2.89, 2.97, 2.97], "images_eV": [0.0, 0.49, 1.31, 0.88, 0.88], "images_cell_moment_muB": [0, 0, 0, 0, 0]}, {"minimum_eV": 0.88, "height_A": 2.97, "nearest_neighbours_A": {"Se": [2.42, 2.75, 2.75], "Ga": [2.67, 2.67]}}, {"hop": "climbed", "top_eV": 1.96, "images_height_A": [2.97, 2.7, 2.74, 2.48, 1.82, 1.81, 1.82, 1.63, 1.59], "images_eV": [0.88, 1.84, 1.96, 1.88, 1.63, 1.5, 0.91, 0.88, 0.87], "images_cell_moment_muB": [0.0, 0.0, 0.0, 0.0, 0.0, 0.0, 0.0, 0.0, 0.0]}, {"minimum_eV": 0.87, "height_A": 1.59, "nearest_neighbours_A": {"Se": [2.55, 2.56, 2.65], "Ga": [2.64, 2.72]}}, {"hop": "a copy of another by symmetry", "top_eV": 2.13, "images_height_A": [1.59, 1.42, 1.25, 1.01, 0.58, 0.64, 0.34, 0.27, -0.0], "images_eV": [0.87, 1.62, 1.85, 1.91, 1.77, 1.25, 2.13, 2.04, 1.51], "images_cell_moment_muB": [0, 0, 0, 0, 0, 0, 0, 0, 0], "its_dips_relaxed": [{"minimum_eV": 1.24, "height_A": 0.66, "nearest_neighbours_A": {"Se": [2.48, 2.65, 2.75], "Ga": [2.68, 2.88, 2.98, 3.05]}}]}, {"minimum_eV": 1.51, "height_A": 0.0, "nearest_neighbours_A": {"Ga": [2.67, 2.67, 2.67, 2.67, 2.67, 2.67], "Se": [3.05, 3.06]}}, {"hop": "climbed", "top_eV": 2.13, "images_height_A": [0.0, -0.27, -0.34, -0.64, -0.58, -1.01, -1.25, -1.42, -1.59], "images_eV": [1.51, 2.04, 2.13, 1.25, 1.77, 1.91, 1.85, 1.62, 0.87], "images_cell_moment_muB": [0, 0, 0, 0, 0, 0, 0, 0, 0], "its_dips_relaxed": [{"minimum_eV": 1.24, "height_A": -0.66, "nearest_neighbours_A": {"Se": [2.48, 2.65, 2.75], "Ga": [2.68, 2.88, 2.98, 3.05]}}]}, {"minimum_eV": 0.87, "height_A": -1.59, "nearest_neighbours_A": {"Se": [2.55, 2.56, 2.65], "Ga": [2.64, 2.72]}}, {"hop": "climbed", "top_eV": 1.96, "images_height_A": [-1.59, -1.62, -1.79, -2.52, -2.74, -2.7, -3.0, -3.11, -2.97], "images_eV": [0.87, 0.9, 1.48, 1.75, 1.96, 1.84, 0.94, 1.92, 0.88], "images_cell_moment_muB": [0.0, 0.0, 0.0, 0.0, 0.0, 0.0, 0.0, 0.0, 0.0], "its_dips_relaxed": [{"minimum_eV": 0.88, "height_A": -2.97, "nearest_neighbours_A": {"Se": [2.42, 2.75, 2.75], "Ga": [2.67, 2.67]}}]}, {"minimum_eV": 0.88, "height_A": -2.97, "nearest_neighbours_A": {"Se": [2.42, 2.75, 2.75], "Ga": [2.67, 2.67]}}, {"hop": "a copy of another by symmetry", "top_eV": 1.31, "images_height_A": [-2.97, -2.97, -2.89, -2.75, -2.46], "images_eV": [0.88, 0.88, 1.31, 0.49, 0.0], "images_cell_moment_muB": [0, 0, 0, 0, 0]}, {"minimum_eV": 0.0, "height_A": -2.45, "nearest_neighbours_A": {"Se": [2.5, 2.65, 2.73], "Ga": [2.65, 2.97, 3.12]}}]}, "structures": {"about": "Cartesian positions in Å, from r²SCAN+rVV10, of the guest and of 24 of the sheet's atoms about its way.", "cell": [[15.003, 0.0, 0.0], [-7.501, 12.993, 0.0], [0.0, 0.0, 19.0]], "empty": ["Ga 0.00 2.17 1.22", "Ga 0.00 2.17 -1.22", "Se 1.88 1.08 2.37", "Se 1.88 1.08 -2.37", "Ga 1.88 -1.08 1.22", "Ga 1.88 -1.08 -1.22", "Se 3.75 -2.17 2.37", "Se 3.75 -2.17 -2.37", "Se -1.88 -5.41 2.37", "Se -1.88 -5.41 -2.37", "Se -3.75 -2.17 2.37", "Se -3.75 -2.17 -2.37", "Ga -3.75 2.17 1.22", "Ga -3.75 2.17 -1.22", "Se -1.88 1.08 2.37", "Se -1.88 1.08 -2.37", "Ga 0.00 -4.33 1.22", "Ga 0.00 -4.33 -1.22", "Se 1.88 -5.41 2.37", "Se 1.88 -5.41 -2.37", "Ga -1.88 -1.08 1.22", "Ga -1.88 -1.08 -1.22", "Se 0.00 -2.17 2.37", "Se 0.00 -2.17 -2.37"], "landing_from_above": ["Zr -1.61 -0.32 2.21", "Ga -0.17 2.06 0.77", "Ga 0.11 2.17 -1.65", "Se 1.60 1.02 2.19", "Se 2.04 0.98 -2.61", "Ga 1.95 -1.18 1.15", "Ga 1.96 -1.09 -1.28", "Se 3.77 -2.24 2.40", "Se 3.81 -2.22 -2.42", "Se -1.89 -5.48 2.44", "Se -1.85 -5.41 -2.35", "Se -3.67 -2.10 2.41", "Se -3.69 -2.07 -2.21", "Ga -3.69 1.79 2.47", "Ga -3.48 2.15 -1.71", "Se -2.24 1.00 4.23", "Se -1.66 1.05 -3.00", "Ga 0.00 -4.48 1.26", "Ga 0.00 -4.36 -1.15", "Se 1.92 -5.54 2.37", "Se 1.88 -5.43 -2.32", "Ga -2.59 1.25 0.32", "Ga -1.88 -0.73 -1.20", "Se 0.14 -2.30 2.37", "Se -0.06 -2.13 -2.18"], "top_of_the_path": ["Zr -0.36 -2.06 0.76", "Ga 0.00 2.15 1.20", "Ga -0.02 2.16 -1.23", "Se 1.98 1.28 2.43", "Se 1.87 0.97 -2.22", "Ga 2.06 -1.00 1.70", "Ga 1.88 -1.07 -0.86", "Se 4.00 -2.19 2.46", "Se 3.66 -2.12 -2.17", "Se -2.01 -5.61 2.48", "Se -1.91 -5.48 -2.54", "Se -3.60 -2.25 2.30", "Se -3.83 -2.25 -2.58", "Ga -3.74 2.25 1.16", "Ga -3.74 2.18 -1.28", "Se -1.91 1.13 2.35", "Se -1.86 1.20 -2.58", "Ga -0.13 -4.60 1.39", "Ga -0.03 -4.89 -1.04", "Se 1.87 -5.45 2.47", "Se 1.90 -5.39 -2.47", "Ga -2.65 -0.57 0.83", "Ga -2.19 -0.89 -1.48", "Se 0.36 -1.82 3.15", "Se -0.09 -2.25 -1.91"]}, "notes_on_the_results": {"doubts": ["The finer k-mesh moved r²SCAN+rVV10's binding energy from 4.98 to 4.67 eV, so it probably depends on the cell's size too.", "At the landing from above the guest has pulled one of the sheet's atoms from its place, so the opening has changed."]}, "run_times": ["relaxation with r²SCAN+rVV10 in our DFT code (4 atoms): 10 s on 8 vCPUs (AMD EPYC).", "starting structures, relaxed by the learned potential PET-MAD-S 1.6 (64 atoms): 26 s on 4 vCPUs (AMD EPYC).", "r²SCAN+rVV10 relaxations in our DFT code, with searches for lower electronic states, 22 runs (64 to 65 atoms): 45 to 1,034 s each on 16 vCPUs (AMD EPYC, Intel Xeon).", "a search for resting places and paths, by the learned potential PET-MAD-S 1.6 (65 atoms): 1,520 s on 8 vCPUs (AMD EPYC).", "r²SCAN+rVV10 climbing elastic band in our DFT code, with a search for lower electronic states at its top, 11 runs (65 atoms): 470 to 5,581 s each on 16 vCPUs (AMD EPYC, Intel Xeon).", "single points in our DFT code, with searches for lower electronic states, by r²SCAN+rVV10, rev-vdW-DF2, RPBE, 4 runs (1 to 65 atoms): 116 to 1,915 s each on 16 vCPUs (AMD EPYC, AMD EPYC 9755).", "HSE06+rVV10 single point in our DFT code, started from r²SCAN+rVV10's, with searches for lower electronic states, 2 runs (65 atoms): 27 to 37 s each on one H100.", "single points in our DFT code, with searches for lower electronic states, by r²SCAN+rVV10 (64 atoms): 119 s on 16 vCPUs (Intel Xeon).", "HSE06+rVV10 single point in our DFT code, started from r²SCAN+rVV10's, with searches for lower electronic states, 2 runs (1 to 64 atoms): 15 to 24 s each on one H200.", "r²SCAN+rVV10 single points of the free atom in our DFT code, from 2 starts of its spin, with searches for lower electronic states (1 atoms): 251 s on 8 vCPUs (Intel Xeon).", "rev-vdW-DF2 single points of the free atom in our DFT code, from 2 starts of its spin, with searches for lower electronic states (1 atoms): 97 s on 8 vCPUs (AMD EPYC).", "RPBE single points of the free atom in our DFT code, from 2 starts of its spin, with searches for lower electronic states (1 atoms): 145 s on 8 vCPUs (Intel Xeon).", "HSE06+rVV10 single points of the free atom in our DFT code, from 2 starts of its spin, with searches for lower electronic states (1 atoms): 185 s on 8 vCPUs (AMD EPYC).", "r²SCAN+rVV10 relaxation of the solid metal in our DFT code (2 atoms): 18 s on 8 vCPUs (Intel Xeon)."]}